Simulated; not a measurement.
{"formula": "NbPd9Cu2", "space_group": "P4/mmm", "property": "relaxed structure and formation energy", "method": {"name": "r²SCAN", "program": "dft", "known_error": "On alloys and other crystals with few anions or none in our tests, it missed measured formation enthalpies by 0.05 eV per atom and volumes by 1.5% on average. Its competing phases and elements may have used any of our builds. Put on one zero, their energies agreed within 0.13 meV per atom in nine of ten, but about one magnetic run in fifty ended in another state."}, "notes": ["A learned potential took the relaxation's first steps, and DFT finished it. No distortion of lower symmetry was looked for, except any that an order of spins or orbitals brings, so the crystal may be unstable against one.", "The hull is built from a list of measured and predicted phases of these elements, in the same method. Most of those were relaxed by a learned potential and then loosely by DFT, which in a few left the potential's cell as it was.", "In our tests the cohesive energies of 22 transition metals missed by 0.4 eV per atom on average, and a compound carries its elements' errors in proportion.", "The states at the Fermi level are averaged over about 0.1 eV.", "A label such as Pd1 counts that element's sites, in the structure's order.", "The formation energy is relative to bcc Nb, fcc Pd (ferromagnetic in r²SCAN, unlike the real metal; the moments lower that metal by about 10 meV per Pd atom) and fcc Cu.", "Our list of phases has no other structure of this formula, so none was compared."], "values": {"formation_energy_eV_per_atom": -0.204, "energy_above_hull_meV_per_atom": 47, "cohesive_energy_eV_per_atom": 4.46, "band_gap_eV": 0.0, "states_at_fermi_level_per_eV_per_atom": 0.93, "unenhanced_sommerfeld_coefficient_mJ_per_K2_per_mol_of_atoms": 2.19, "density_g_per_cm3": 11.18, "volume_Å3_per_atom": 14.58, "magnetic_order": "none", "dimensions_of_bonding": 3, "is_polar": false, "nearest_neighbours_Å": {"Pd–Cu": 2.68, "Pd–Pd": 2.73, "Nb–Pd": 2.74}, "neighbours": {"Nb": "12 Pd (8 at 2.74 and 4 at 2.76 Å) [cuboctahedron]", "Pd1": "8 Pd at 2.74 Å and 4 Nb at 2.76 Å [cuboctahedron]", "Pd2": "4 Cu at 2.68 Å and 8 Pd (4 at 2.73 and 4 at 2.76 Å) [cuboctahedron]", "Pd3": "8 Pd at 2.73 Å and 4 Cu at 2.76 Å [cuboctahedron]", "Pd4": "8 Pd (2 at 2.73, 2 at 2.74 and 4 at 2.76 Å), 2 Nb at 2.74 Å and 2 Cu at 2.78 Å [cuboctahedron]", "Cu": "12 Pd (4 at 2.68, 4 at 2.76 and 4 at 2.78 Å) [cuboctahedron]"}, "shortest_distances_of_other_pairs_Å": {"Cu–Cu": 3.69, "Nb–Nb": 3.9, "Nb–Cu": 3.91}, "lowest_mixture_of_other_formulas": [{"formula": "NbPd8", "space_group": "I4/mmm", "share_of_atoms": 0.5, "formation_energy_eV_per_atom": -0.299, "structure_is_from": "OQMD"}, {"formula": "PdCu", "space_group": "Pm-3m", "share_of_atoms": 0.278, "formation_energy_eV_per_atom": -0.124, "structure_is_from": "the Materials Project"}, {"formula": "NbPd6Cu", "space_group": "P4/mmm", "share_of_atoms": 0.222, "formation_energy_eV_per_atom": -0.305, "structure_is_by_analogy": true}], "energy_above_that_mixture_meV_per_atom": 47}, "structure": {"cell": {"a": 3.899, "c": 11.508}, "sites": [["Nb", "1a", 0, 0, 0], ["Pd", "1c", 0.5, 0.5, 0], ["Pd", "2e", 0, 0.5, 0.5], ["Pd", "2h", 0.5, 0.5, 0.3336], ["Pd", "4i", 0, 0.5, 0.1675], ["Cu", "2g", 0, 0, 0.3396]], "relaxed_in": "r²SCAN", "before_relaxation": {"source": "a calculated one from the Alexandria database", "space_group": "P4/mmm", "cell": {"a": 3.936, "c": 11.689}, "sites": [["Nb", "1a", 0, 0, 0], ["Pd", "1c", 0.5, 0.5, 0], ["Pd", "2e", 0, 0.5, 0.5], ["Pd", "2h", 0.5, 0.5, 0.3334], ["Pd", "4i", 0, 0.5, 0.1671], ["Cu", "2g", 0, 0, 0.3391]]}}, "notes_on_the_results": {"notes": ["No lower state came from starting with parallel or opposed spins."]}, "run_times": {"relaxation_and_ground_state": ["The learned potential PET-MAD, first guess at the structure, which DFT may not use (12 atoms): 14 s on 4 vCPUs (AMD EPYC).", "r²SCAN single point, 16 runs (12 atoms): from 8 s (196 k-points, light settings) to 24 s (243 k-points, spin-polarised, light settings) on 4 vCPUs (Intel Xeon), summing to 4.9 min.", "r²SCAN single point, 6 runs (spin-polarised, light settings): from 12 s (12 atoms, 243 k-points) to 66 s (24 atoms, 98 k-points) on 16 vCPUs, summing to 2.3 min.", "r²SCAN relaxation (12 atoms, 256 k-points, 4 steps): 21 s on 16 vCPUs (Intel Xeon).", "r²SCAN single point with band energies (12 atoms, 256 k-points, bands at 126 k-points): 10 s on 16 vCPUs (AMD EPYC).", "Together these used 66 vCPU-minutes."]}}